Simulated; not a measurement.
{"formula": "RhTi3Te6", "space_group": "R-3", "property": "electric field gradients and quadrupole couplings", "method": {"name": "r²SCAN", "program": "dft", "known_error": "In our tests on 74 crystals, 83 quadrupole couplings of various elements lay typically 10% from the measured ones, and within 25% four times in five, though small ones can be far off."}, "notes": ["The gradients are for atoms at rest. Vzz is the tensor's principal value of largest size. A coupling is the size of eQVzz/h, for the isotope's tabulated quadrupole moment Q (Stone, IAEA, INDC(NDS)-0833, 2021). A site's number counts its element's sites in the structure's order.", "Spin–orbit coupling is left out, which can move the gradients at and beside Te. In our tests it moved some heavy elements' by next to nothing, and Bi's in Bi₂Se₃ by over half."], "caution": "Some of these results are doubtful; see the notes after them.", "structure": {"cell": {"a": 6.648, "c": 19.169}, "sites": [["Rh", "3a", 0, 0, 0], ["Ti", "3b", 0, 0, 0.5], ["Ti", "6c", 0, 0, 0.1654], ["Te", "18f", 0.0002, 0.3387, 0.9206]], "relaxed_in": "r²SCAN", "starting_structure": "a calculated one from the Open Quantum Materials Database"}, "values": {"sites": {"Rh": {"Vzz_1e21_V_per_m2": -0.16, "asymmetry": 0.0}, "Ti1": {"Vzz_1e21_V_per_m2": -1.27, "asymmetry": 0.0, "Vzz_axis": "along c", "isotope": "49Ti", "quadrupole_coupling_size_MHz": 7.59, "highest_NQR_line_MHz": 1.63}, "Ti2": {"Vzz_1e21_V_per_m2": -2.32, "asymmetry": 0.0, "Vzz_axis": "along c", "isotope": "49Ti", "quadrupole_coupling_size_MHz": 13.9, "highest_NQR_line_MHz": 2.97}, "Te": {"Vzz_1e21_V_per_m2": 16.4, "asymmetry": 0.05}}}, "ground_state": {"method": "r²SCAN", "program": "dft", "energy_above_hull_meV_per_atom": 37, "magnetic_order": "none"}, "notes_on_the_results": {"notes": ["At Rh and Te, a coarser mesh of k-points may change the gradient by up to a quarter, or by 0.04 × 10²¹ V/m² where it is small."]}, "run_times": {"this_property": ["r²SCAN single point with electric field gradients, 2 runs (10 atoms): 13 s (800 k-points) and 29 s (2,000 k-points) on 16 vCPUs (AMD EPYC)."]}}